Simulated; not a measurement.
{"formula": "CaAu4In", "space_group": "Cmcm", "property": "electric field gradients and quadrupole couplings", "method": {"name": "r²SCAN", "program": "dft", "known_error": "These runs use's own PAW data, which differ from the ground state's."}, "notes": ["The gradients are for atoms at rest. Vzz is the tensor's principal value of largest size. A coupling is the size of eQVzz/h, for the isotope's tabulated quadrupole moment Q (Stone, IAEA, INDC(NDS)-0833, 2021). A site's number counts its element's sites in the structure's order.", "Spin–orbit coupling is left out, which can move the gradients at and beside Au and In. In our tests it moved some heavy elements' by next to nothing, and Bi's in Bi₂Se₃ by over half."], "caution": "Some of these results are doubtful; see the notes after them.", "structure": {"cell": {"a": 4.055, "b": 18.335, "c": 6.746}, "sites": [["Ca", "4c", 0, 0.403, 0.25], ["Au", "4a", 0, 0, 0], ["Au", "4c", 0, 0.5657, 0.25], ["Au", "8f", 0, 0.1554, 0.0445], ["In", "4c", 0, 0.741, 0.25]], "relaxed_in": "r²SCAN", "starting_structure": "a calculated one from the Alexandria database"}, "values": {"sites": {"Ca": {"Vzz_1e21_V_per_m2": 1.11, "asymmetry": 0.37, "isotope": "43Ca", "quadrupole_coupling_size_MHz": 1.1, "highest_NQR_line_MHz": 0.232}, "Au1": {"Vzz_1e21_V_per_m2": 19.1, "asymmetry": 0.6, "Vzz_axis": "at 63° to its shortest bond (to Au)", "isotope": "197Au", "quadrupole_coupling_size_MHz": 253, "highest_NQR_line_MHz": 134}, "Au2": {"Vzz_1e21_V_per_m2": 7.54, "asymmetry": 0.65, "Vzz_axis": "along b (along its bonds to Ca and In)", "isotope": "197Au", "quadrupole_coupling_size_MHz": 99.7, "highest_NQR_line_MHz": 53.3}, "Au3": {"Vzz_1e21_V_per_m2": 11.1, "asymmetry": 0.9, "Vzz_axis": "along a", "isotope": "197Au", "quadrupole_coupling_size_MHz": 147, "highest_NQR_line_MHz": 83.0}, "In": {"Vzz_1e21_V_per_m2": -9.18, "asymmetry": 0.94, "isotope": "115In", "quadrupole_coupling_size_MHz": 171, "highest_NQR_line_MHz": 26.4}}}, "ground_state": {"method": "r²SCAN", "program": "dft", "energy_above_hull_meV_per_atom": 44, "magnetic_order": "none"}, "notes_on_the_results": {"notes": ["At Au2, a coarser mesh of k-points changes the gradient by 6%.", "By Löwdin's projections in the DFT code, Au1's d orbitals hold 9.73 electrons, and dxy + dx²−y² − (dxz + dyz)/2 − dz² is −0.01, with z along the axis of Vzz; Au2's d orbitals hold 9.73 electrons, and dxy + dx²−y² − (dxz + dyz)/2 − dz² is +0.01, with z along the axis of Vzz; Au3's d orbitals hold 9.69 electrons, and dxy + dx²−y² − (dxz + dyz)/2 − dz² is −0.02, with z along the axis of Vzz. These counts move charge from anions to cations, so they compare only between sites with like neighbours, and to about 0.03 electron. A positive imbalance makes Vzz more positive, but uneven p orbitals, which aren't counted, often outweigh it.", "The gradient at Au1, Au2 and Au3 is less sure than the known error says. Those of linear gold(I) were 11 to 38% too small, and those of square-planar gold(III) up to 1.9 mm/s off, most of all where the measured one is near zero.", "At Ca and In, a coarser mesh of k-points may change the gradient by up to a quarter, or by 0.04 × 10²¹ V/m² where it is small.", "Where the asymmetry is near 1, Vzz's sign and axis say little."]}, "run_times": {"this_property": ["r²SCAN single point with electric field gradients (12 atoms, 864 k-points): 2.4 min on 4 vCPUs (Intel Xeon).", "r²SCAN single point with electric field gradients on a coarser k-mesh as a check (12 atoms, 360 k-points): 52 s on 4 vCPUs (Intel Xeon).", "r²SCAN single point (12 atoms, 360 k-points): 18 s on 16 vCPUs (Intel Xeon).", "Together these used 18 vCPU-minutes."]}}